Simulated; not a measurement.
{"formula": "Ga27As26N", "space_group": "P1", "property": "point defect", "of": {"defect": "N vacancy"}, "method": {"name": "HSE06 supercell at one k-point, with the atoms held where r²SCAN left them after a search in PBEsol, and corrected for its size", "program": "VASP 6.6.1, with our DFT code for the band gap and the permittivities, and pydefect 0.10.1 for the correction", "known_error": "Seven anion vacancies' levels were 0.5 eV from measured ones on average."}, "notes": ["But for a few atoms, the crystal's cell is nearly 27 copies of a smaller one. The smaller cell's bands and phonon branches are folded into this one's zone, so a gap may be direct, or a state or mode lie at Γ, only by that folding."], "values": {"host_band_gap_eV": 1.07, "stable_charges": [1, -1], "transition_levels": [{"charges": "+1/-1", "above_valence_band_eV": 0.72, "below_conduction_band_eV": 0.34}]}, "structure": {"cell": {"a": 6.882, "b": 13.181, "c": 14.335, "alpha": 67.9, "beta": 85.42, "gamma": 85.01}, "sites": [["Ga", "1a", 0, 0, 0], ["Ga", "1a", 0.0177, 0.1609, 0.4059], ["Ga", "1a", 0.0405, 0.0774, 0.6989], ["Ga", "1a", 0.1148, 0.2237, 0.1156], ["Ga", "1a", 0.1475, 0.2975, 0.8168], ["Ga", "1a", 0.1812, 0.3713, 0.5194], ["Ga", "1a", 0.2198, 0.4449, 0.2231], ["Ga", "1a", 0.2599, 0.5225, 0.9256], ["Ga", "1a", 0.2938, 0.5942, 0.6295], ["Ga", "1a", 0.3386, 0.6636, 0.334], ["Ga", "1a", 0.3704, 0.7435, 0.0373], ["Ga", "1a", 0.4067, 0.8224, 0.7366], ["Ga", "1a", 0.4372, 0.8952, 0.4421], ["Ga", "1a", 0.482, 0.9686, 0.1477], ["Ga", "1a", 0.5194, 0.041, 0.8449], ["Ga", "1a", 0.573, 0.1292, 0.5289], ["Ga", "1a", 0.605, 0.1901, 0.2831], ["Ga", "1a", 0.6293, 0.2587, 0.9705], ["Ga", "1a", 0.6667, 0.3339, 0.6692], ["Ga", "1a", 0.7044, 0.3786, 0.3759], ["Ga", "1a", 0.7416, 0.4822, 0.0754], ["Ga", "1a", 0.7755, 0.5571, 0.7779], ["Ga", "1a", 0.8087, 0.6281, 0.4793], ["Ga", "1a", 0.8485, 0.6998, 0.1887], ["Ga", "1a", 0.8888, 0.7797, 0.8882], ["Ga", "1a", 0.9213, 0.8525, 0.5898], ["Ga", "1a", 0.9612, 0.9253, 0.2972], ["As", "1a", 0.0252, 0.804, 0.0298], ["As", "1a", 0.0615, 0.8817, 0.7291], ["As", "1a", 0.0897, 0.9627, 0.4333], ["As", "1a", 0.1371, 0.0294, 0.1391], ["As", "1a", 0.1745, 0.1032, 0.8408], ["As", "1a", 0.2103, 0.1797, 0.5378], ["As", "1a", 0.2466, 0.2488, 0.259], ["As", "1a", 0.2868, 0.3262, 0.9562], ["As", "1a", 0.3226, 0.3991, 0.6586], ["As", "1a", 0.368, 0.4664, 0.363], ["As", "1a", 0.3983, 0.5482, 0.066], ["As", "1a", 0.4342, 0.6257, 0.7666], ["As", "1a", 0.4671, 0.6983, 0.4716], ["As", "1a", 0.5096, 0.7718, 0.1768], ["As", "1a", 0.5456, 0.8452, 0.8783], ["As", "1a", 0.5833, 0.927, 0.577], ["As", "1a", 0.6216, 0.9983, 0.2883], ["As", "1a", 0.6572, 0.0671, 0.9875], ["As", "1a", 0.6947, 0.1435, 0.6832], ["As", "1a", 0.7669, 0.2855, 0.1136], ["As", "1a", 0.8032, 0.3612, 0.8104], ["As", "1a", 0.836, 0.4308, 0.5079], ["As", "1a", 0.8742, 0.5021, 0.2193], ["As", "1a", 0.9155, 0.5848, 0.917], ["As", "1a", 0.9494, 0.6567, 0.6188], ["As", "1a", 0.9932, 0.7295, 0.3248], ["N", "1a", 0.7264, 0.2146, 0.3984]], "relaxed_in": "r²SCAN", "starting_structure": "a calculated one from the Open Quantum Materials Database"}, "ground_state": {"method": "r²SCAN", "program": "our DFT code", "energy_above_hull_meV_per_atom": 28, "magnetic_order": "none"}, "notes_on_the_results": {"notes": ["Charges from +3 to −3 were calculated, in a supercell of 108 atoms whose images lie 13.8 Å apart. There, at one mean-value k-point, away from Γ, VASP relaxed 18 defect structures with PBEsol, and then, with r²SCAN, the best at each charge that the defect held. A relaxation stops, often at its first step in the second functional, once it is predicted to gain under 4 meV more in the first or 8 meV in the second, and that gain is counted. One that runs out of steps may have up to 50 meV left. The size correction (after Kumagai and Oba) uses a static permittivity of 14.1.", "VASP then ran HSE06 on four of the defect's structures and on the perfect cell, with the atoms held. Those are the states that were stable in r²SCAN or might become so, and the hybrid hasn't tested any other charge. The valence-band top is the perfect cell's highest level, moved by r²SCAN's step from its k-point to the true top, and the gap of 1.1 eV is HSE06's by our DFT code.", "As the Fermi level rises through the gap, the defect's charge goes from +1 to −1. (+1/−1) lies 0.72 eV above the valence-band top and 0.34 eV below the conduction-band bottom. It takes more than one electron at once (negative U), and there the charge 0 lies 0.27 eV higher.", "Counting from the valence-band top, the study from r²SCAN's energies, in the same gap, has (+1/−1) at 0.63 eV.", "At a charge of +1, its 4 nearest Ga (at first 2.05 Å away) move by up to 0.8 Å outwards and 0.1 Å inwards. At a charge of −1, its 4 nearest Ga (at first 2.05 Å away) move by under 0.05 Å on average.", "The remaining notes are on the crystal's structure and ground state.", "At its size, the gap in r²SCAN is typically 20 to 40% too narrow, by our tests, and can be under half the real one."]}, "run_times": {"this_property": ["Our DFT code, r²SCAN single point (54 atoms, 12 k-points): 3.2 min on 4 vCPUs (Intel Xeon Platinum 8375C).", "Our DFT code, HSE06 single point (54 atoms, 4 k-points): 11 min on 32 vCPUs (AMD EPYC).", "Our DFT code, r²SCAN single point with band energies (54 atoms, 20 k-points, bands at 4 k-points): 61 s on 16 vCPUs (AMD EPYC).", "Our DFT code, r²SCAN DFPT Γ-point phonons, permittivity and Born charges with their ground state (54 atoms, 36 k-points, further k-points of its own for the field's response): 2.4 h on 16 vCPUs (AMD EPYC).", "pydefect, finite-size charge corrections, 22 runs: 2 to 3 s each on 4 vCPUs, summing to 47 s.", "Its runs, timed or not, include those on the perfect crystal, and the semilocal search for the defect's structures."]}}